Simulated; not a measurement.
{"formula": "NdGaO3", "space_group": "Pnma", "property": "relaxed structure and ground state", "method": {"name": "BEEF-vdW", "program": "VASP 6.6.1", "in_general": "The crystal is relaxed with density functional theory in VASP, a plane-wave PAW code, using BEEF-vdW, a nonlocal van der Waals functional that was trained on molecules, solids and surfaces, with spin. DFT starts from a learned potential's guess (PET-MAD or PET-OMat) where that lies near the starting structure, and from the starting structure too where the guess goes far. A few collinear magnetic orders are tried wherever a moment survives, and the relaxation keeps the starting symmetry unless such an order lowers it. All this is at 0 K, for perfectly ordered crystals, without zero-point energy, spin–orbit coupling or a Hubbard U. VASP gives the energies, forces and stresses, and our own optimiser moves the atoms and the cell, with the stress corrected for the finite cutoff.", "caveats": ["Holding 4f in the core can leave false steps in formation energy against La and Lu, which keep it in the valence. We haven't measured them in BEEF-vdW. A frozen 4f shell overstates the lanthanides' contraction. In our r²SCAN tests against measured cells, insulators' volumes were typically 2% too large with Pr or Nd and 1 to 2% too small with Dy to Tm, against 0.5% too large with Y, La or Lu.", "Our PAW files hold the 4f electrons of Nd in the core, as those of a trivalent ion, so its 4f moments and levels are left out unless a method treats that shell by name."]}, "notes": ["Nd is calculated as trivalent, with its 4f electrons held in the core, so their moment and levels are left out.", "Holding 4f in the core can leave false steps in formation energy against La and Lu, which keep it in the valence. We haven't measured them in BEEF-vdW. A frozen 4f shell overstates the lanthanides' contraction. In our r²SCAN tests against measured cells, insulators' volumes were typically 2% too large with Pr or Nd and 1 to 2% too small with Dy to Tm, against 0.5% too large with Y, La or Lu."], "values": {"volume_Å3_per_atom": 12.12, "density_g_per_cm3": 7.18, "formation_energy_eV_per_atom": -2.63, "band_gap_eV": 3.39, "least_direct_gap_eV": 3.47, "magnetic_order_without_4f_moments": "none"}, "structure": {"cell": {"a": 5.637, "b": 7.831, "c": 5.49}, "sites": [["Nd", "4c", 0.0516, 0.25, 0.4874], ["Ga", "4a", 0, 0, 0], ["O", "4c", 0.4769, 0.25, 0.5877], ["O", "8d", 0.2058, 0.5466, 0.7072]], "relaxed_in": "BEEF-vdW", "starting_structure": "a measured one from the Crystallography Open Database", "before_relaxation": {"space_group": "Pnma", "cell": {"a": 5.495, "b": 7.687, "c": 5.418}, "sites": [["Nd", "4c", 0.0427, 0.25, 0.4909], ["Ga", "4a", 0, 0, 0], ["O", "4c", 0.4819, 0.25, 0.5803], ["O", "8d", 0.2092, 0.5426, 0.7098]]}}, "measured": ["Measured at an unlisted temperature: a = 5.495 Å, b = 7.687 Å and c = 5.418 Å (Vasylechko et al., Journal of Alloys and Compounds 297, 46, 2000; COD 1522094). The relaxed volume is 5.9% larger. In the measured cell, the relaxed fractional coordinates put every atom within 0.06 Å of its measured place."], "notes_on_the_results": {"notes": ["Relaxed NdGaO₃: space group Pnma, 20 atoms in the primitive cell, 12.12 Å³ per atom, 7.18 g/cm³", "Neighbours: Nd has 8 O at 2.37 to 2.76 Å [1 more O at 3.19 Å]. Ga has 6 O (4 at 2.02 and 2 at 2.04 Å) [GaO₆ octahedron]. O1 has 2 Ga at 2.02 Å (151° apart) and 2 Nd at 2.37 and 2.46 Å. O2 has 2 Ga at 2.02 and 2.04 Å (151° apart) and 3 Nd (1 at 2.40, 1 at 2.60 and 1 at 2.76 Å). The shortest Nd–Ga distance is 3.20 Å, Nd–Nd 3.84 Å and Ga–Ga 3.92 Å.", "Formation energy: −2.630 eV per atom, from double hcp Nd (space group P6_3/mmc), α-Ga (space group Cmce) and O₂ molecules.", "Magnetism: no moments survive from a start with parallel spins. Nd's 4f moment is left out, since its 4f electrons are held in the core.", "Band gap (BEEF-vdW): 3.39 eV, indirect, from the zone-boundary point k = (0.5, 0, 0.5) to Γ. The least direct gap is 3.47 eV, at Γ. Here k is in the reciprocal axes of the conventional cell."]}, "run_times": {"this_calculation": ["The learned potential PET-OMat, first guess at the structure, which DFT may not use (20 atoms): 8 s on 4 vCPUs (AMD EPYC).", "VASP, BEEF-vdW single point, 2 runs (20 atoms): 77 s (24 k-points, spin-polarised, light settings) and 2.0 min (90 k-points) on 32 vCPUs (AMD EPYC).", "The learned potential PET-OMat, finite-difference Hessian to precondition DFT's relaxation (20 atoms): 10 s on 4 vCPUs (Intel Xeon).", "VASP, BEEF-vdW relaxation (20 atoms, 24 k-points, 3 steps): 3.0 min on 32 vCPUs (AMD EPYC).", "VASP, BEEF-vdW single point with band energies (20 atoms, 36 k-points, bands at 79 k-points): 3.0 min on 32 vCPUs (AMD EPYC).", "Together these used 5.0 vCPU-hours."]}}